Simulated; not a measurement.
{"formula": "KCoF3", "space_group": "Pm-3m", "property": "the electronic and static permittivities, Born charges and optical vibrations at Γ", "method": {"name": "a repeat of the dielectric response, starting from the crystal as relaxed in r²SCAN+U (U = 2.3 eV on Co)", "program": "VASP 6.6.1", "the_first_calculation_was_run_in": "r²SCAN+U, with HSE06's ε∞", "as_run": ["The repeat took the electronic permittivity from our DFT code, so it doesn't test that."], "by_quantity": ["static permittivity: r²SCAN+U, with HSE06's ε∞; with our DFT code's ε∞"], "the_first_calculation_in_general": "Perturbation theory gives the electronic permittivity and, except in most magnets, the Born charges. Where it can't take the ground state's functional, another stands in. Harmonic vibrations give the ions' part. Against measurements, r²SCAN's electronic permittivity was typically 5% off (HSE06's 2%), at worst 31% high or 66% low, and the top frequency 3%. Across 120 crystals, r²SCAN's static permittivity was typically 4% off below 20, and 21% above. Our DFT code gives the electrons' response and force constants. A repeat uses VASP. Our own scripts take slopes where runs give only forces or Berry phases, impose symmetry and sum rules, find the modes, and apply Gonze and Lee's formulas."}, "notes": ["The repeat took the electronic permittivity from our DFT code, so it doesn't test that."], "values": {"static_permittivity": "7.1 (with our DFT code's ε∞)", "lowest_optical_vibration_at_Γ_in_cm⁻¹": 128, "highest_vibration_at_Γ_without_the_longitudinal_shift_in_cm⁻¹": 447, "highest_vibration_at_Γ_with_the_longitudinal_shift_in_cm⁻¹": 528}, "structure": {"cell": {"a": 4.064}, "sites": [["K", "1a", 0, 0, 0], ["Co", "1b", 0.5, 0.5, 0.5], ["F", "3c", 0, 0.5, 0.5]], "relaxed_in": "r²SCAN+U (U = 2.3 eV on Co)", "starting_structure": "a measured one from the Crystallography Open Database"}, "notes_on_the_results": {"notes": ["VASP calculated the Born charges from Berry phases, and the vibrations at Γ from displacements, in r²SCAN+U, for the crystal as our DFT code relaxed it, in its magnetic order and averaged over that order's domains.", "Born charges in e, as means over directions: K +1.19, Co +2.22, F −1.14 (principal values −1.73, −0.84 and −0.84).", "Optical vibrations at Γ, without the longitudinal shift, in cm⁻¹: 128* (×3), 168 (×3), 218* (×3), 447* (×3). Those marked * are infrared-active. The lowest one's kinetic energy is 75% K, 14% F and 11% Co, and the highest one's 84% F and 16% Co. With our DFT code's electronic permittivity, the highest frequency with the field of a long polar wave is 528 cm⁻¹.", "With our DFT code's electronic part, whose mean is 2.25, VASP's charges and vibrations give a static permittivity of 7.06. The polar vibrations' mean frequency, weighted by what each adds and taken over inverse squares, is 160 cm⁻¹."]}, "run_times": {"this_calculation": ["VASP, r²SCAN+U forces in one displaced cell for Γ phonons, 4 runs (10 atoms, 4×4×4 k-mesh, spin-polarised): 3.3 to 5.7 min each on 16 vCPUs, summing to 19 min.", "VASP, r²SCAN+U single point with Berry-phase polarisation, 5 runs (10 atoms, 4×4×4 k-mesh, spin-polarised): 2.2 to 4.6 min each on 16 vCPUs, summing to 19 min.", "Together these used 10 vCPU-hours."]}}